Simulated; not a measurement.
{"formula": "V2Mo5", "space_group": "C2/m", "property": "electron–phonon coupling and superconductivity", "method": {"name": "Harmonic phonons and their coupling to the electrons by linear response in r²SCAN, without spin–orbit coupling, and then the isotropic Eliashberg equations, with an assumed μ* of 0.13, the conventional value (arXiv:cond-mat/9604124), which we take at the phonons' root mean square energy", "program": "dft", "known_error": "In our tests on 39 superconductors it gave 0.3 to 5.5 times the measured transition temperature, and typically 1.3 times, on 20 its λ was typically 1.5 times the value inferred from experiment, and a few metals that hardly superconduct, or don't, got transitions of up to 12 K."}, "notes": ["The mesh of phonons stands for a supercell 11 Å wide. The electrons' smearing of 0.4 eV, with which the phonons were calculated, can hide a weak charge-density wave. For the sums over the Fermi surface, the phonons and their coupling were interpolated onto a much denser mesh.", "With an eighth of the points on the mesh for the Fermi surface, λ comes out within 1%. The full mesh's density of states is within 3% of the converged one. The phonons' own mesh wasn't refined. At q = (0, 0, 0.5), q = (0.5, 0.5, 0) and q = (1, 0, −0.5) in the reciprocal axes of the cell that is given, where a distortion would double the primitive cell, the phonons are merely interpolated, so an instability there could be missed.", "A transition temperature of zero means that none was found down to 0.1 K."], "values": {"electron_phonon_coupling_lambda": 0.27, "lambda_by_the_element_that_moves": {"V": 0.08, "Mo": 0.19}, "three_lowest_branches_share_of_lambda_percent": 17, "most_strongly_coupled_share_of_the_zone_that_gives_half_of_lambda_percent": 41, "superconducting_temperature_K": 0.0, "superconducting_temperature_at_other_mu_star_K": {"0.10": 0, "0.16": 0}, "superconducting_temperature_anisotropic_K": 0.0, "sommerfeld_coefficient_with_phonon_enhancement_mJ_per_K2_per_mol_of_formula_units": 11, "states_of_both_spins_at_fermi_level_per_eV_per_atom": 0.52, "plasma_energy_eV": 7.1, "root_mean_square_fermi_speed_1e6_m_per_s": 0.74, "coupling_weighted_logarithmic_mean_phonon_energy_meV": 25, "coupling_weighted_root_mean_square_phonon_energy_meV": 27, "lambda_times_mean_square_phonon_energy_meV2": 200, "phonon_energy_below_which_half_of_lambda_lies_meV": 27, "highest_phonon_energy_meV": 38}, "structure": {"cell": {"a": 9.796, "b": 3.102, "c": 6.929, "beta": 98.04}, "sites": [["V", "4i", 0.4293, 0, 0.2873], ["Mo", "2a", 0, 0, 0], ["Mo", "4i", 0.1418, 0, 0.4297], ["Mo", "4i", 0.2858, 0, 0.8565]], "relaxed_in": "r²SCAN", "starting_structure": "a calculated one from the Alexandria database"}, "ground_state": {"method": "r²SCAN", "program": "dft", "energy_above_hull_meV_per_atom": 2, "magnetic_order": "none"}, "run_times": {"this_property": ["r²SCAN single point (7 atoms, 96 k-points): 10 s on 4 vCPUs (Intel Xeon).", "r²SCAN single point (7 atoms, 960 k-points): 16 s on 16 vCPUs (Intel Xeon).", "r²SCAN relaxation (7 atoms, 384 k-points, 5 steps): 10 s on 16 vCPUs (Intel Xeon).", "r²SCAN DFPT electron–phonon coupling with its ground state, Boltzmann resistivity and Eliashberg equations (7 atoms, 324 k-points, 12-point q-mesh, 6,144-point fine k- and q-mesh): 2.2 h on 60 vCPUs (Intel Xeon).", "Together these used 129 vCPU-hours."]}}